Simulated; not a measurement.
{"formula": "KBN2H6", "space_group": "P2_1", "property": "Seebeck coefficient against doping and temperature", "of": {"carriers": "electrons"}, "method": {"name": "Boltzmann equation at a constant relaxation time, on r²SCAN's bands with spin–orbit coupling and without rVV10", "program": "The DFT code and BoltzTraP2 26.3.1", "known_error": "In our only tests with gaps over 1 eV in r²SCAN, on three oxides and TiCoSb, whose gaps reach 2.2 eV, it fell short of all 14 measured coefficients, typically by a third."}, "notes": ["BoltzTraP2 interpolated the bands from 257 k-points that symmetry leaves distinct, and misses further points near the edges by about 1 meV.", "Each mass is that of one parabolic band with as many electrons and the same conductivity or Seebeck coefficient.", "The values without an axis are for grains of all orientations side by side. In so low a symmetry the axes are the conductivity's principal ones, which are found anew at each doping and temperature.", "While one sign of carrier conducts, the coefficient depends on how the relaxation time changes with energy, and not on its length. The second set of values has scattering in proportion to the density of states, which in doped crystals missed measurements by more, nearly always falling short, and sometimes had the wrong sign.", "The highest power factor is sought among the dopings of 10¹⁷ to 10²¹ per cm³ that give the coefficient the carriers' own sign, and leave the Fermi level within 0.5 eV of the gap.", "Doping only moves the Fermi level in the static crystal's bands, which is crude at 10²¹ per cm³. Phonon drag and polarons are left out, and whether the crystal can be so doped or so heated isn't calculated.", "The remaining notes are on the crystal's structure and ground state.", "The gap in r²SCAN+rVV10 is typically 20 to 30% too narrow, by our tests."], "caution": "The crystal's structure or ground state is in some doubt; see the notes after the results.", "structure": {"cell": {"a": 5.607, "b": 6.34, "c": 5.451, "beta": 109.53}, "sites": [["K", "2a", 0.23, 0, 0.1297], ["B", "2a", 0.3913, 0.5028, 0.2089], ["N", "2a", 0.0598, 0.6345, 0.3695], ["N", "2a", 0.1866, 0.446, 0.3259], ["H", "2a", 0.1036, 0.0911, 0.6015], ["H", "2a", 0.1679, 0.7065, 0.5377], ["H", "2a", 0.26, 0.3681, 0.4984], ["H", "2a", 0.2959, 0.5616, -0.0193], ["H", "2a", 0.4743, 0.8484, 0.7847], ["H", "2a", 0.4688, 0.1484, 0.6714]], "relaxed_in": "r²SCAN+rVV10", "starting_structure": "a calculated one from the Materials Cloud three-dimensional crystals database, as copied in the data set Massive Atomic Diversity"}, "values": {"net_doping_per_cm3": [1e+18, 1e+19, 1e+20, 1e+21], "seebeck_coefficient_microvolt_per_K": {"300 K": [-596, -399, -209, -67], "600 K": [-687, -489, -293, -117], "900 K": [-734, -536, -339, -151]}, "seebeck_coefficient_with_scattering_by_density_of_states_microvolt_per_K": {"300 K": [-539, -342, -159, -46], "600 K": [-635, -437, -244, -84], "900 K": [-687, -489, -293, -112]}, "seebeck_coefficient_by_axis_microvolt_per_K": {"best conducting": {"300 K": [-600, -402, -213, -69], "600 K": [-691, -493, -297, -118], "900 K": [-736, -538, -340, -150]}, "second": {"300 K": [-585, -388, -197, -67], "600 K": [-671, -472, -277, -120], "900 K": [-740, -542, -345, -159]}, "third": {"300 K": [-598, -400, -211, -57], "600 K": [-689, -491, -296, -107], "900 K": [-720, -522, -325, -142]}}, "conductivity_over_relaxation_time_1e18_per_ohm_m_s": {"300 K": [0.022, 0.22, 2.2, 19], "600 K": [0.02, 0.2, 2.0, 18], "900 K": [0.018, 0.18, 1.8, 17]}, "conductivity_over_relaxation_time_by_axis_1e18_per_ohm_m_s": {"best conducting": {"300 K": [0.041, 0.4, 4.0, 37], "600 K": [0.038, 0.38, 3.8, 35], "900 K": [0.035, 0.35, 3.5, 33]}, "second": {"300 K": [0.014, 0.14, 1.4, 11], "600 K": [0.012, 0.12, 1.1, 10], "900 K": [0.01, 0.1, 1.0, 9.6]}, "third": {"300 K": [0.012, 0.12, 1.2, 9.6], "600 K": [0.011, 0.11, 1.1, 9.1], "900 K": [0.0098, 0.098, 0.97, 8.3]}}, "fermi_level_above_the_conduction_band_bottom_eV": {"300 K": [-0.11, -0.05, 0.02, 0.15], "600 K": [-0.29, -0.17, -0.04, 0.13], "900 K": [-0.48, -0.3, -0.12, 0.1]}, "conductivity_mass_in_electron_masses": {"300 K": [1.3, 1.3, 1.3, 1.5], "600 K": [1.4, 1.4, 1.4, 1.5], "900 K": [1.5, 1.5, 1.5, 1.7]}, "seebeck_mass_in_electron_masses": {"300 K": [2.2, 2.2, 2.2, 2.3], "600 K": [2.2, 2.2, 2.2, 2.2], "900 K": [2.1, 2.1, 2.1, 2.0]}, "highest_power_factor_over_relaxation_time_1e10_W_per_m_K2_s": {"300 K": 11, "600 K": 26, "900 K": 39}, "doping_at_that_power_factor_per_cm3": {"300 K": 3e+20, "600 K": 6e+20, "900 K": 8e+20}, "seebeck_coefficient_at_that_power_factor_microvolt_per_K": {"300 K": -138, "600 K": -154, "900 K": -168}, "gap_of_these_bands_eV": 5.05}, "ground_state": {"method": "r²SCAN+rVV10", "program": "dft", "energy_above_hull_meV_per_atom": 211, "magnetic_order": "none"}, "notes_on_the_results": {"notes": ["The bands have a gap of 5.05 eV, against a gap of 5.06 eV without spin–orbit coupling.", "Within 0.3 eV of their bottom, the conduction bands have minima at a point near k = (0.26, 0, −0.19) (2 valleys). Here k is in the reciprocal axes of the conventional cell. Valleys with a barrier of under 15 meV between them count as one.", "The remaining notes are on the crystal's structure and ground state.", "The crystal's relaxation moved far from the starting structure.", "The crystal's strongest bonds, judged by their lengths, formed layers before its relaxation, and now form a three-dimensional network."]}, "run_times": {"this_property": ["r²SCAN single point (20 atoms, 48 k-points): 10 s on 4 vCPUs (AMD EPYC).", "r²SCAN single point (20 atoms, 192 k-points): 7 s on 16 vCPUs (AMD EPYC).", "r²SCAN single point with band energies (20 atoms, 48 k-points, bands at 121 k-points): 10 s on 16 vCPUs (AMD EPYC).", "r²SCAN single point with band energies, 2 runs (20 atoms, 48 k-points): 11 s (bands at 26 k-points) and 13 s (bands at 35 k-points) on 4 vCPUs (AMD EPYC).", "r²SCAN+SOC single point with band energies, 3 runs (20 atoms, 48 k-points): from 7 s (bands at 9 k-points) to 31 s (bands at 215 k-points) on 16 vCPUs (Intel Xeon), summing to 63 s.", "BoltzTraP2, band interpolation and Boltzmann transport (20 atoms, 12 bands, 257 irreducible k-points): 6 s on 4 vCPUs (AMD EPYC).", "BoltzTraP2, band interpolation and search for valleys (20 atoms, 12 bands, 257 irreducible k-points): 3 s on 4 vCPUs (AMD EPYC).", "Together these used 24 vCPU-minutes."]}}